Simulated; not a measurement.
{"formula": "CeCoC2", "space_group": "Cc", "property": "relaxed structure and formation energy", "method": {"name": "r²SCAN", "program": "dft", "known_error": "On alloys and other crystals with few anions or none in our tests, it missed measured formation enthalpies by 0.05 eV per atom and volumes by 1.5% on average."}, "notes": ["A learned potential took the relaxation's first steps, and DFT finished it. No distortion of lower symmetry was looked for, except any that an order of spins or orbitals brings, so the crystal may be unstable against one.", "The hull is built from a list of measured and predicted phases of these elements, in the same method. Most of those were relaxed by a learned potential and then loosely by DFT, which in a few left the potential's cell as it was.", "In our tests the cohesive energies of 22 transition metals missed by 0.4 eV per atom on average, and a compound carries its elements' errors in proportion.", "The states at the Fermi level are averaged over about 0.1 eV.", "A label such as C1 counts that element's sites, in the structure's order.", "r²SCAN leaves the 4f electron of trivalent Ce at the Fermi level, which can make an insulator a metal. A partly filled 4f shell has several states in r²SCAN, and a calculation can end in one that is up to 0.1 eV per atom above the lowest. r²SCAN puts the magnetic metals Cr, Fe and Co too low in energy beside many of their compounds, so one that has been made can seem unstable, most of all where that element is among its competing phases. In our tests, the formation energies of CoSb, Co₂P, Zr₂Co, HfCo₂, FeGe, FeSi and Cr₃Si lay about 0.1 to 0.2 eV per atom above measured ones, but those of Pt's alloys with Cr or Fe (CrPt₃, FePt, FePt₃ and Fe₃Pt) lay about as far below.", "r²SCAN can give a metal moments that are too large, or that the real one lacks, and can choose the wrong order.", "The moment on Ce is the spin alone, without the orbital moment, which opposes the spin and is usually larger."], "caution": "Some of these results are doubtful; see the notes after them.", "values": {"formation_energy_eV_per_atom": -0.326, "energy_above_hull_meV_per_atom": 0, "cohesive_energy_eV_per_atom": 6.31, "band_gap_eV": 0.0, "states_at_fermi_level_per_eV_per_atom": 0.65, "unenhanced_sommerfeld_coefficient_mJ_per_K2_per_mol_of_atoms": 1.54, "density_g_per_cm3": 7.25, "volume_Å3_per_atom": 12.77, "magnetic_order": "antiferromagnetic", "kind_of_order_is_decided_in_this_method": false, "net_moment_μB_per_formula_unit": 0.0, "dimensions_of_bonding": 3, "is_polar": true, "nearest_neighbours_Å": {"C–C": 1.38, "Co–C": 1.93, "Ce–C": 2.67}, "neighbours": {"Ce": "8 C at 2.67 to 2.76 Å and 6 Co (1 at 2.99, 1 at 3.00 and 4 at 3.02 Å) [4 more C at 3.69 to 3.72 Å]", "Co": "4 C at 1.93 to 1.98 Å and 6 Ce (1 at 2.99, 1 at 3.00 and 4 at 3.02 Å)", "C1": "1 C at 1.38 Å, 2 Co at 1.96 and 1.97 Å and 4 Ce at 2.69 to 2.73 Å", "C2": "1 C at 1.38 Å, 2 Co at 1.93 and 1.98 Å and 4 Ce at 2.67 to 2.76 Å"}, "shortest_distances_of_other_pairs_Å": {"Ce–Ce": 3.74, "Co–Co": 3.75}, "lowest_mixture_of_other_formulas": [{"formula": "Ce2C3", "space_group": "I-43d", "share_of_atoms": 0.625, "formation_energy_eV_per_atom": -0.37, "structure_is_from": "the Materials Project"}, {"formula": "Co", "share_of_atoms": 0.25}, {"formula": "C", "share_of_atoms": 0.125}], "energy_above_that_mixture_meV_per_atom": -95}, "structure": {"cell": {"a": 5.321, "b": 5.326, "c": 7.349, "beta": 101.09}, "sites": [["Ce", "4a", 0, 0.067, 0], ["Co", "4a", 0.0552, 0.4302, 0.6947], ["C", "4a", 0.327, 0.1817, 0.7732], ["C", "4a", 0.4811, 0.0758, 0.9266]], "relaxed_in": "r²SCAN", "before_relaxation": {"source": "a calculated one from the Materials Project", "space_group": "Cc", "cell": {"a": 5.324, "b": 5.337, "c": 7.356, "beta": 101.34}, "sites": [["Ce", "4a", 0, 0.0687, 0], ["Co", "4a", 0.0558, 0.4298, 0.6947], ["C", "4a", 0.3278, 0.1821, 0.7732], ["C", "4a", 0.4813, 0.0762, 0.9268]]}}, "measured": ["Measurements find no magnetic order (a paramagnetic Kondo lattice; quoted by Michor et al., Journal of Alloys and Compounds, 2024)."], "notes_on_the_results": {"notes": ["The formation energy is relative to fcc Ce, ferromagnetic fcc Co (lower in r²SCAN than its usual form) and graphite.", "Another structure of this formula, one built by analogy with a form of GdCoC₂, in space group Amm2, lies 11 meV per atom above the crystal.", "The relaxed crystal is itself among the listed phases, one from the Materials Project, and the Materials Project or the COD lists a sample in its space group.", "The magnetic order is undecided, since the lowest states are too close to rank with confidence."]}, "run_times": {"relaxation_and_ground_state": ["r²SCAN single point, 2 runs (8 atoms): 40 s (484 k-points, light settings) and 97 s (96 k-points, spin-polarised) on 4 vCPUs (AMD EPYC).", "r²SCAN single point, 18 runs (spin-polarised): from 62 s (8 atoms, 484 k-points, light settings) to 9.2 min (16 atoms, 480 k-points) on 16 vCPUs (AMD EPYC), summing to 46 min.", "r²SCAN relaxation, 2 runs (spin-polarised): 5.0 min (8 atoms, 392 k-points, 8 steps) and 15 min (16 atoms, 480 k-points, 7 steps) on 16 vCPUs (AMD EPYC).", "r²SCAN single point with band energies, 2 runs (16 atoms, 480 k-points, bands at 287 k-points, spin-polarised): 10 to 11 min each on 32 vCPUs (AMD EPYC).", "Together these used 29 vCPU-hours."]}}